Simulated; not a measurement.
{"step": "C2H2* → 2 CH*", "covered_by": "CO*, 4 in the cell, or 4.4 a nm²", "face": "CoAl(110)", "about": "Part of a network of reactions for the thermal atomic layer deposition of CoAl on itself. The slab was cut from the crystal at rev-vdW-DF2's lattice (a = 2.839 Å), and is 6.2 Å thick, with its lowest 50% of atoms held and Al and Co outermost. It's the face that NiAl and RhAl have lowest in rev-vdW-DF2, and its surface energy is 5% above that of CoAl's own lowest, (210), at the middle of the film's range of chemical potentials. In rev-vdW-DF2's tests of this slab with Cl, CO and an adatom, a finer k-mesh than the energies' moved an energy of adsorption by up to 0.02 eV (0.8%), a wider cell (where the site was the same) by 0.006 eV (0.3%), and more held layers by 0.04 eV (1.9%), where the percentages are of those energies' mean size. The clean slab has no moment in rev-vdW-DF2, but r²SCAN+rVV10 has a magnetic state that is 41 meV an atom lower, which isn't used.", "method": "Plane-wave PAW DFT in our DFT code. rev-vdW-DF2 made the structures and vibrations, from starts that learned potentials proposed, and r²SCAN+rVV10, optB88-vdW and RPBE are single points on those structures. optB88-vdW is close kin to rev-vdW-DF2, so their agreement shows little. RPBE has no dispersion, so it binds large fragments too weakly, to the slab and to each other. A star marks what is adsorbed. Energies are electronic, with no zero-point energy unless they say so. PET-MAD ran with D3 dispersion. The slab is Al32Co32, with its lowest 32 atoms held, in a cell of 0.91 nm² by 22.5 Å, with a dipole correction. Its k-mesh is 2×2 shifted for structures and 3×3 shifted for energies, which are extrapolated from a Gaussian smearing of 0.2 eV. Each energy had a search for lower electronic states. rev-vdW-DF2's also tested for a magnet, and the other methods have spin only where it found one. In a bond or a structure the slab's atoms are marked (s) and the layer's (l), and z is from the slab's highest atom under the layer alone. Atoms count as bonded within 1.22 times the sum of their covalent radii plus 0.1 Å, and hollows of different stacking aren't told apart. Wavenumbers are with the slab held still, so by the reduced mass the stretch of a bond to one of its atoms is too low, by up to about half where that atom is much the lighter. The layer is held still too, so the stretch of a heavy atom's bond to one of its light atoms can be several times too low. The layer's copies are spectators, and whatever the equation names is added to them. Every structure has that same count, which stay whole on the slab but are arranged anew, and its energy is taken against the layer alone, as its own search arranged it, which needn't be the lowest way. What is added can squeeze the spectators into the rest of a small cell, which can cost more than on a wide face at this coverage. Only a metal atom that is added, bare or in a complex, may bond to spectators, and not if one of its ligands is their like. Any other bond to one counts as another species, and so as another step. Whether such a layer would form, or last at a process's temperature, isn't tested here. Each reactant and product is at its lowest found, in a cell of its own with the whole layer.", "the_layer_alone_in_rev-vdW-DF2": {"copies_by_their_bonds": {"C to 1 Co": 4}}, "search": "The learned potential PET-MAD began 18 scans and 40 guesses with the bonds half made, tried tops in 64 further arrangements of the spectators, and refined the lowest. DFT tried 3 of its lowest paths, and a lower one may exist. Moves between sites, of the spectators too, are taken to be faster than the step.", "known_errors": ["Against 15 barriers of small molecules on Ru, Rh, Ir and NiAl, derived from measurements (three are those of functionals that match molecular beams, one of them RPBE), the mean absolute error was 0.41 eV (46% of the mean size) in rev-vdW-DF2, 0.50 (55%) in r²SCAN+rVV10, 0.35 (39%) in optB88-vdW and 0.16 (18%) in RPBE. On average rev-vdW-DF2 put the 7 from the gas 0.56 eV (77%) too low, the 5 splittings on the surface 0.29 eV (31%) too low and the 3 recombinations 0.28 eV (22%) too high. In rev-vdW-DF2, 29 differences between them of over 0.2 eV (0.87 on average) were 58% off, and 86% had the right sign. So rev-vdW-DF2 missed our pass mark (0.2 eV and 25%, with differences under 50% off and 85% right in sign). RPBE met it. Trends between faces are barely tested. No measured case had a halogen, a precursor or a large ligand, or was on Mo or a silicide.", "That check is of clean faces. Among spectators only two values were checked, water's binding among O on Ru and CO's barrier to burning among O on Rh (with 0.44 of a layer, against the measured 0.5), and the mean absolute error was 0.18 eV (20% of the mean size) in rev-vdW-DF2, 0.33 (37%) in r²SCAN+rVV10, 0.18 (21%) in optB88-vdW and 0.27 (30%) in RPBE. These are too few for a pass.", "A lower arrangement may exist. A fragment that is no step's reactant has seldom had such a start.", "Of 161 random states and tops on covered faces, a search twice as long from another seed found one lower by over 0.1 eV for 29 (18%), by 1.12 eV at most, and only a higher one for 25. It found one for 1 of the 2 that had none.", "In 14 random cases with no spin in the narrower cells, VASP's r²SCAN+rVV10 gave the saddles' heights over their two ends within 0.008 eV of this program's on average (1.0% of their mean size), and 0.04 eV at worst."], "outcome": "The top is a saddle that was converged on DFT's forces, with a negative curvature along its mode. DFT relaxations from its two sides gave the structures before and after it. Those could stop at 0.05 eV/Å, so either may be a shelf and no true minimum.", "top_above_the_reactants_eV": {"covered": {"rev-vdW-DF2": 1.79, "r²SCAN+rVV10": 1.84, "optB88-vdW": 1.76, "RPBE": 1.93, "range": "0.17 eV, 9% of their mean size (0.08 eV without RPBE)"}, "clean": {"rev-vdW-DF2": 1.62, "r²SCAN+rVV10": 1.71, "optB88-vdW": 1.58, "RPBE": 1.63}}, "top_above_the_free_molecule_eV": {"covered": {"rev-vdW-DF2": -1.19, "r²SCAN+rVV10": -1.59, "optB88-vdW": -1.09, "RPBE": -0.28, "range": "1.31 eV, 126% of their mean size (0.50 eV without RPBE)", "signs": "agree"}, "clean": {"rev-vdW-DF2": -1.44, "r²SCAN+rVV10": -1.77, "optB88-vdW": -1.32, "RPBE": -0.68}}, "top_above_the_products_eV": {"covered": {"rev-vdW-DF2": 1.08, "r²SCAN+rVV10": 1.17, "optB88-vdW": 1.01, "RPBE": 1.15, "range": "0.16 eV, 15% of their mean size (0.16 eV without RPBE)"}, "clean": {"rev-vdW-DF2": 1.3, "r²SCAN+rVV10": 1.34, "optB88-vdW": 1.24, "RPBE": 1.37}}, "reaction_energy_eV": {"covered": {"rev-vdW-DF2": 0.7, "r²SCAN+rVV10": 0.67, "optB88-vdW": 0.75, "RPBE": 0.78, "range": "0.11 eV, 15% of their mean size (0.08 eV without RPBE)", "signs": "agree"}, "clean": {"rev-vdW-DF2": 0.31, "r²SCAN+rVV10": 0.37, "optB88-vdW": 0.34, "RPBE": 0.26}}, "rise_of_the_top_from_the_clean_face_eV": {"rev-vdW-DF2": 0.25, "r²SCAN+rVV10": 0.18, "optB88-vdW": 0.23, "RPBE": 0.41, "range": "0.23 eV, 86% of their mean size (0.07 eV without RPBE)", "signs": "agree"}, "rates": {"about": "By transition-state theory, at kT/h over the highest in free energy of the top and the two sides, with no tunnelling, diffusion or count of equivalent paths. Where two fragments meet, a constant is per site, and is to be multiplied by both coverages. The adsorbate's atoms vibrate harmonically on a rigid slab, with imaginary modes and those under 50 cm⁻¹ raised to that, which understates the entropy of what is loosely bound. They leave out the layer's own vibrations and the entropy of its arrangements.", "°C": [200, 300, 400], "forward": {"rev-vdW-DF2_zero_point_change_to_the_top_eV": -0.08, "rev-vdW-DF2_prefactor_over_the_top_at_300_°C_per_s": "8.4e+12", "log10_rate_constant_per_s": {"rev-vdW-DF2": [-5.3, -2.1, 0.2], "r²SCAN+rVV10": [-6.0, -2.6, -0.3], "optB88-vdW": [-5.1, -1.9, 0.4], "RPBE": [-6.9, -3.4, -0.9], "range": [1.8, 1.5, 1.3], "range_without_RPBE": [0.9, 0.7, 0.7]}}, "backward": {"rev-vdW-DF2_zero_point_change_to_the_top_eV": 0.0, "rev-vdW-DF2_prefactor_over_the_top_at_300_°C_per_s": "4.3e+12", "log10_rate_constant_per_s": {"rev-vdW-DF2": [1.1, 3.1, 4.5], "r²SCAN+rVV10": [0.1, 2.3, 3.8], "optB88-vdW": [1.8, 3.7, 5.0], "RPBE": [0.3, 2.5, 4.0], "range": [1.7, 1.4, 1.2], "range_without_RPBE": [1.7, 1.4, 1.2]}}, "from_the_gas": {"about": "Of an ideal gas that is trapped at every collision, and then either leaves or takes this step, on 15 sites a nm². It assumes a free way to where the path begins, which may be a ready hole in the layer, so the real chance may be orders of magnitude lower.", "collisions_per_site_and_s_at_10_Pa": [16000.0, 14000.0, 13000.0], "log10_chance_per_collision_if_the_way_in_is_free": {"rev-vdW-DF2": [0.0, 0.0, 0.0], "r²SCAN+rVV10": [0.0, 0.0, 0.0], "optB88-vdW": [0.0, 0.0, 0.0], "RPBE": [-1.1, -1.6, -1.9], "range": [1.1, 1.6, 1.9], "range_without_RPBE": [0.0, 0.0, 0.0]}}}, "in_rev-vdW-DF2": {"apart": {"C2H2*": "C to 1 Al and 2 Co (×2)", "CH*": "C to 2 Al and 2 Co"}, "along_the_path": {"before": {"eV_against_the_top_on_the_structures_mesh": -1.22, "parting_C1–C3_Å": 1.42, "bonded": "C to 1 Al and 2 Co; C to 2 Al and 1 Co"}, "top": {"eV_against_the_top_on_the_structures_mesh": 0.0, "parting_C1–C3_Å": 2.15, "bonded": "C to 2 Al and 2 Co; C to 2 Al and 1 Co"}, "after": {"eV_against_the_top_on_the_structures_mesh": -0.2, "parting_C1–C3_Å": 2.73, "bonded": "C to 2 Al and 2 Co (×2)"}}, "at_the_top": {"bonds_to_the_slab_Å": {"C1–Co(s)": [1.84, 1.87], "C1–Al(s)": [2.26, 2.48], "C3–Al(s)": [1.93, 1.97], "C3–Co(s)": [2.15]}, "own_bonds_Å": {"C1–H2": 1.1, "C3–H4": 1.1}, "bader_charge_e": -1.98, "bader_charges_e": {"C1": -0.74, "H2": 0.09, "C3": -1.4, "H4": 0.08}, "work_function_eV": {"the_layer_alone": 5.67, "with_it": 5.44}, "wavenumbers_cm-1": "303i 227 441 487 570 605 693 733 836 881 3020 3026", "to_the_nearest_spectators_Å": ["C3–C(l) 3.40", "C3–C(l) 3.45", "C3–C(l) 3.53"], "structure_Å": "C1 0.00 0.00 1.19; H2 0.00 -0.01 2.29; C3 -0.55 2.08 1.13; H4 -0.48 2.24 2.21; Al(s) 1.80 -1.24 0.01; Al(s) -1.67 0.97 0.01; Co(s) -0.62 -1.18 -0.08; Co(s) 0.91 1.05 -0.07; Al(s) 0.26 3.45 -0.03; C(l) -0.78 5.42 1.69; C(l) -3.87 1.33 1.69; C(l) 2.65 3.44 1.71"}}, "doubts": ["The barrier to getting through the layer from the gas has no estimate here, and may be what limits this step.", "Some of these results are doubtful; see the notes after them."], "notes_on_the_results": {"doubts": ["C2H2* has a moment, but r²SCAN+rVV10 would make the whole slab a magnet. So that method ran without spin, and its energy includes rev-vdW-DF2's change with spin, of -0.00 eV.", "The layer alone had the program's warning on its electronic state: unconfirmed nonmagnetic state."]}, "run_times": ["a search for a fragment's layers with the learned potential PET-MAD (92 atoms): 2,304 s on 16 vCPUs (AMD EPYC).", "anneals by molecular dynamics, and relaxations with a learned potential, and not DFT (72 atoms): 112 s on one shared H100.", "relaxations with a learned potential, and not DFT (72 atoms): 2 s on one shared H100.", "rev-vdW-DF2 relaxation of a slab in our DFT code, 5 runs (72 atoms): 60 to 133 s each on 16 vCPUs (AMD EPYC, Intel Xeon).", "rev-vdW-DF2 single point on a slab in our DFT code, with a search for lower electronic states, 3 runs (72 to 76 atoms): 22 to 1,048 s each on 16 vCPUs (AMD EPYC, Intel Xeon).", "a search for a fragment's poses with the learned potential PET-MAD (68 atoms): 142 s on 16 vCPUs (AMD EPYC).", "a search for a step's saddles with the learned potential PET-MAD, 2 runs (68 to 76 atoms): 701 to 741 s each on 16 vCPUs (AMD EPYC).", "a search for a fragment's poses among spectators with the learned potential PET-MAD (76 atoms): 180 s on 16 vCPUs (AMD EPYC).", "rev-vdW-DF2 search for a saddle and its ends in our DFT code, with the learned potential PET-MAD choosing the steps (76 atoms): 331 s on 16 vCPUs (AMD EPYC).", "r²SCAN+rVV10 single point on a slab in our DFT code, with a search for lower electronic states, 2 runs (72 to 76 atoms): 64 to 110 s each on 16 vCPUs (AMD EPYC).", "optB88-vdW single point on a slab in our DFT code, with a search for lower electronic states, 2 runs (72 to 76 atoms): 27 to 72 s each on 16 vCPUs (AMD EPYC, Intel Xeon).", "RPBE single point on a slab in our DFT code, with a search for lower electronic states, 2 runs (72 to 76 atoms): 20 to 64 s each on 16 vCPUs (AMD EPYC, Intel Xeon).", "rev-vdW-DF2 force constants of an adsorbate by finite differences in our DFT code (76 atoms): 241 s on 16 vCPUs (AMD EPYC)."]}